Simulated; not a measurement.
{"material": "La₃S₄ on β-Ga₂O₃(001)", "family": "contacts to zinc oxide and gallium oxide", "design": {"semiconductor": "beta-Ga2O3", "face": "(001)", "contact": "La3S4"}, "name": "La₃S₄ on β-Ga₂O₃(001)", "semiconductor": "beta-Ga2O3", "semiconductor_face": "(001)", "contact": "La3S4", "contact_structure": "relaxed from COD 1539565", "contact_space_group": "I-43d", "spin": "none, so any magnetic order is left out", "terminating_element": null, "segregated_element": null, "method": "Periodic cells of alternating semiconductor and contact, each with two interfaces and its own orientation of the contact, which takes the strain. The learned potential PET-MAD chose each cell's endings and arrangement. The DFT code then relaxed all but the semiconductor's middle in r²SCAN (PAW, 480 eV). A barrier joins r²SCAN's Fermi level to the bulk's HSE06 band edges through the electrostatic potential in that middle. It and the interface energy are means of the cell's two interfaces. The interface energy is against the bulk semiconductor and the strained contact, whose strain energy is the learned potential's, at the chemical potentials given, which are in the middle of any range that is left free, and against the pure element for any added atoms. That with no reservoir has each cell at the potentials that favour it least, of those that the two crystals allow. A relaxation has settled once its forces are under 0.12 eV/Å and the next step promises under 0.03 eV, or once they are under 0.35 eV/Å and two steps have gained under 0.03 eV.", "check_against_measurements": {"summary": "This method failed its comparison with measurements on such contacts. Against published electron barriers of 28 contacts on ZnO and β-Ga₂O₃, it was 0.57 eV off (root mean square), and 0.28 eV too low on average. The difference between two contacts was 0.75 eV off, which is worse than the 0.25 eV of predicting none, as it makes barriers vary with the metal far more than measured ones do. Compounds and interface energies are unchecked. That comparison came before the search was made to favour stoichiometric faces, and a rerun of most of its cases was still worse than predicting none. The calculated gaps of ZnO and β-Ga₂O₃ are only 2.50 and 4.19 eV, against a measured 3.35 (as quoted in Allen's thesis, University of Canterbury, 2008) and 4.88 (as quoted by Mock et al., Physical Review B 96, 245205, 2017), so hole barriers are probably too low. So these values are this method's, and aren't known to be a real contact's.", "properties": {}}, "notes": ["every interface is clean and at 0 K; the search lets the outer 3 to 4 Å of each crystal mix, which for a reactive metal can take up most or all of the contact, as that may be only 11 Å thick", "the search is short and can miss the lowest arrangement, and the barriers have no image lowering or band bending", "the k-mesh is shifted to leave out the zone's centre, so states at a band's very edge aren't sampled; a negative barrier means that the Fermi level lies in the band, and its size is rough", "in choosing the cells, any more or less O than a stoichiometric face has was priced at whichever end of the semiconductor's range of chemical potentials favours it least"], "caution": "Some of these results are doubtful; see the notes after them.", "electron_barrier_eV": -0.05, "hole_barrier_eV": 4.24, "hse06_band_gap_eV": 4.19, "interface_energy_J_per_m2": -0.82, "interface_energy_with_no_reservoir_J_per_m2": 0.99, "values_are": "means over the cells", "cells_without_a_result": 0, "barrier_standard_error_eV": 0.27, "barrier_standard_error_is": "from the 0.27 eV by which such a contact's cells usually scatter", "chemical_potentials_against_the_elements_eV": {"Ga": -2.61, "O": -1.74, "La": -2.89, "S": -2.16}, "cells": [{"contact_face": "(110)", "contact_strains_percent": [4.1, -1.1], "area_angstrom2": 55.9, "formula": "Ga49La15O77S17", "electron_barrier_eV": -0.05, "hole_barrier_eV": 4.24, "interface_energy_J_per_m2": -0.82, "rough_electron_barriers_at_the_semiconductors_upper_and_lower_faces_from_the_field_in_its_middle_eV": [0.02, -0.13], "k_mesh": [4, 4, 1], "largest_force_eV_per_angstrom": 0.117, "relaxation_settled": true, "thickest_mixed_layer_angstrom": 0.0, "contact_atoms": 32, "contact_atoms_over_3.6_angstrom_from_the_semiconductors": 17, "structure_from_the_learned_potential": {"lattice_angstrom": [[4.557, 6.128, 0.0], [-4.557, 6.128, 0.0], [2.48, -1.638, 38.896]], "species": ["S", "S", "S", "S", "La", "La", "La", "La", "O", "O", "O", "O", "O", "O", "Ga", "Ga", "O", "Ga", "O", "O", "Ga", "Ga", "Ga", "O", "O", "O", "O", "O", "O", "Ga", "Ga", "Ga", "O", "O", "O", "Ga", "Ga", "Ga", "O", "O", "O", "O", "O", "O", "Ga", "Ga", "Ga", "O", "O", "O", "Ga", "Ga", "Ga", "O", "O", "O", "O", "O", "O", "Ga", "Ga", "Ga", "O", "O", "O", "Ga", "Ga", "Ga", "O", "O", "O", "O", "O", "O", "Ga", "Ga", "Ga", "O", "O", "O", "Ga", "Ga", "Ga", "O", "O", "O", "O", "O", "O", "Ga", "Ga", "Ga", "O", "O", "O", "Ga", "Ga", "Ga", "O", "O", "O", "O", "O", "O", "Ga", "Ga", "Ga", "O", "O", "O", "Ga", "Ga", "Ga", "O", "O", "O", "O", "O", "O", "Ga", "Ga", "Ga", "O", "O", "O", "Ga", "Ga", "Ga", "O", "O", "O", "O", "O", "Ga", "La", "La", "La", "S", "S", "S", "S", "La", "S", "La", "S", "La", "S", "S", "La", "S", "La", "S", "La", "S", "S", "La", "S", "La"], "cartesian_positions_angstrom": [[-0.772, 2.767, -15.37], [-3.766, 5.686, -14.239], [-1.842, 8.687, -14.356], [1.091, 6.308, -14.233], [1.176, 9.047, -13.783], [0.332, 2.051, -12.662], [-1.215, 5.866, -12.543], [2.982, 5.011, -12.597], [-1.564, 3.547, -12.088], [0.066, 9.66, -11.908], [1.283, 3.849, -11.702], [-2.977, 6.424, -10.91], [3.078, 6.312, -10.742], [-0.034, 6.308, -10.699], [-1.571, 3.333, -10.202], [0.02, 9.384, -10.106], [-0.037, 2.306, -9.995], [1.486, 3.339, -9.942], [-1.544, 8.5, -9.803], [1.54, 8.437, -9.814], [1.527, 6.561, -9.555], [0.037, 0.395, -9.564], [-1.533, 6.601, -9.477], [-1.546, 4.682, -8.924], [0.039, 10.804, -8.9], [1.513, 4.737, -8.788], [-3.048, 6.747, -8.151], [3.065, 6.727, -8.123], [-0.028, 6.746, -8.097], [-3.041, 4.826, -7.438], [-0.002, 4.882, -7.386], [3.041, 4.886, -7.376], [0.008, 2.944, -7.206], [-1.527, 9.088, -7.126], [1.518, 9.058, -7.134], [3.046, 8.074, -6.819], [-3.041, 8.078, -6.8], [-0.008, 8.085, -6.788], [-1.534, 5.191, -6.288], [0.017, 11.333, -6.279], [1.515, 5.231, -6.254], [3.045, 7.621, -5.052], [-0.005, 7.607, -5.035], [-3.041, 7.608, -5.047], [-1.519, 4.751, -4.484], [0.0, 10.878, -4.484], [1.519, 4.751, -4.484], [-1.519, 9.885, -4.196], [0.0, 3.757, -4.196], [1.519, 9.885, -4.196], [-1.519, 7.976, -3.866], [0.0, 1.848, -3.866], [1.519, 7.976, -3.866], [-1.519, 6.085, -3.178], [0.0, 12.213, -3.178], [1.519, 6.085, -3.178], [3.038, 8.141, -2.462], [0.0, 8.141, -2.462], [-3.038, 8.141, -2.462], [3.038, 6.251, -1.775], [0.0, 6.251, -1.775], [-3.038, 6.251, -1.775], [3.038, 4.341, -1.445], [0.0, 4.341, -1.445], [-3.038, 4.341, -1.445], [-1.519, 3.348, -1.156], [0.0, 9.476, -1.156], [1.519, 3.348, -1.156], [-1.519, 6.604, -0.616], [0.0, 0.476, -0.616], [1.519, 6.604, -0.616], [-1.519, 2.88, 0.616], [0.0, 9.008, 0.616], [1.519, 2.88, 0.616], [-1.519, 6.136, 1.156], [0.0, 0.008, 1.156], [1.519, 6.136, 1.156], [3.038, 5.143, 1.445], [0.0, 5.143, 1.445], [-3.038, 5.143, 1.445], [-1.519, 9.361, 1.775], [0.0, 3.233, 1.775], [1.519, 9.361, 1.775], [-1.519, 7.471, 2.462], [0.0, 1.343, 2.462], [1.519, 7.471, 2.462], [-1.519, 3.399, 3.178], [0.0, 9.527, 3.178], [1.519, 3.399, 3.178], [3.038, 7.636, 3.866], [0.0, 7.636, 3.866], [-3.038, 7.636, 3.866], [3.038, 5.727, 4.196], [0.0, 5.727, 4.196], [-3.038, 5.727, 4.196], [-1.519, 4.734, 4.484], [0.0, 10.861, 4.484], [1.519, 4.734, 4.484], [-1.514, 7.992, 5.046], [0.002, 1.87, 5.036], [1.511, 8.004, 5.059], [-1.532, 4.275, 6.274], [0.006, 10.404, 6.28], [1.529, 4.259, 6.253], [-1.508, 7.518, 6.8], [-0.002, 1.392, 6.796], [1.514, 7.569, 6.834], [3.023, 6.539, 7.1], [-3.032, 6.533, 7.147], [0.009, 6.535, 7.208], [3.042, 4.628, 7.384], [0.002, 4.589, 7.371], [-3.044, 4.624, 7.426], [0.031, 2.749, 8.07], [-1.498, 8.856, 8.126], [1.482, 8.901, 8.188], [1.541, 4.765, 8.796], [-0.031, 10.953, 8.902], [-1.533, 4.769, 8.877], [1.502, 2.852, 9.398], [-0.026, 9.14, 9.606], [-1.6, 2.969, 9.688], [3.055, 7.206, 9.738], [-3.041, 7.115, 9.863], [0.066, 7.175, 9.987], [1.603, 6.141, 9.962], [-1.504, 6.168, 10.047], [-0.004, 0.044, 10.212], [0.015, 3.225, 10.686], [-1.586, 9.173, 10.811], [1.447, 9.319, 10.975], [1.722, 5.752, 11.804], [-1.288, 5.875, 11.856], [3.549, 6.067, 12.398], [0.173, 7.566, 12.51], [1.304, 3.366, 12.488], [-2.412, 4.609, 13.27], [-0.65, 10.248, 13.631], [3.007, 7.818, 13.865], [-2.573, 7.422, 14.526], [0.35, 5.077, 14.79], [3.193, 5.393, 15.961], [-2.856, 4.252, 16.141], [-0.287, 2.839, 16.439], [1.466, 7.232, 17.391], [-1.399, 6.604, 17.042], [0.29, 0.471, 18.044], [2.576, 3.437, 17.867], [0.951, 9.658, 18.831], [-0.706, 4.27, 18.875], [1.942, 5.788, 19.821], [-0.918, 7.31, 20.277], [0.682, 1.842, 20.565], [2.4, 8.306, 21.273], [0.185, 11.224, 21.081], [-1.481, 4.989, 22.012], [1.287, 4.176, 21.934], [-0.555, 8.866, 22.65]]}, "structure_relaxed_in_r2scan": {"lattice_angstrom": [[4.557, 6.128, 0.0], [-4.557, 6.128, 0.0], [2.504, -1.597, 38.866]], "species": ["S", "S", "S", "S", "La", "La", "La", "La", "O", "O", "O", "O", "O", "O", "Ga", "Ga", "O", "Ga", "O", "O", "Ga", "Ga", "Ga", "O", "O", "O", "O", "O", "O", "Ga", "Ga", "Ga", "O", "O", "O", "Ga", "Ga", "Ga", "O", "O", "O", "O", "O", "O", "Ga", "Ga", "Ga", "O", "O", "O", "Ga", "Ga", "Ga", "O", "O", "O", "O", "O", "O", "Ga", "Ga", "Ga", "O", "O", "O", "Ga", "Ga", "Ga", "O", "O", "O", "O", "O", "O", "Ga", "Ga", "Ga", "O", "O", "O", "Ga", "Ga", "Ga", "O", "O", "O", "O", "O", "O", "Ga", "Ga", "Ga", "O", "O", "O", "Ga", "Ga", "Ga", "O", "O", "O", "O", "O", "O", "Ga", "Ga", "Ga", "O", "O", "O", "Ga", "Ga", "Ga", "O", "O", "O", "O", "O", "O", "Ga", "Ga", "Ga", "O", "O", "O", "Ga", "Ga", "Ga", "O", "O", "O", "O", "O", "Ga", "La", "La", "La", "S", "S", "S", "S", "La", "S", "La", "S", "La", "S", "S", "La", "S", "La", "S", "La", "S", "S", "La", "S", "La"], "cartesian_positions_angstrom": [[-0.787, 2.717, -15.354], [-3.743, 5.716, -14.203], [-1.823, 8.674, -14.305], [1.105, 6.291, -14.212], [1.163, 9.053, -13.855], [0.332, 2.09, -12.697], [-1.212, 5.887, -12.574], [3.008, 4.984, -12.615], [-1.567, 3.566, -12.086], [0.104, 9.65, -11.909], [1.289, 3.867, -11.675], [-2.98, 6.432, -10.862], [3.077, 6.297, -10.734], [-0.046, 6.331, -10.687], [-1.572, 3.337, -10.214], [0.027, 9.385, -10.116], [-0.044, 2.312, -9.972], [1.481, 3.337, -9.935], [-1.54, 8.514, -9.779], [1.546, 8.441, -9.791], [1.528, 6.561, -9.58], [0.04, 0.397, -9.579], [-1.537, 6.61, -9.482], [-1.548, 4.681, -8.911], [0.037, 10.803, -8.885], [1.508, 4.74, -8.776], [-3.047, 6.748, -8.134], [3.066, 6.729, -8.115], [-0.037, 6.748, -8.084], [-3.042, 4.834, -7.447], [-0.002, 4.892, -7.393], [3.041, 4.895, -7.389], [0.008, 2.953, -7.17], [-1.528, 9.1, -7.091], [1.518, 9.068, -7.099], [3.045, 8.078, -6.826], [-3.04, 8.083, -6.801], [-0.009, 8.092, -6.794], [-1.534, 5.19, -6.278], [0.016, 11.331, -6.27], [1.515, 5.234, -6.244], [3.045, 7.635, -5.041], [-0.005, 7.621, -5.024], [-3.04, 7.621, -5.034], [-1.519, 4.751, -4.484], [0.0, 10.878, -4.484], [1.519, 4.751, -4.484], [-1.519, 9.885, -4.196], [0.0, 3.757, -4.196], [1.519, 9.885, -4.196], [-1.519, 7.976, -3.866], [0.0, 1.848, -3.866], [1.519, 7.976, -3.866], [-1.519, 6.085, -3.178], [0.0, 12.213, -3.178], [1.519, 6.085, -3.178], [3.038, 8.141, -2.462], [0.0, 8.141, -2.462], [-3.038, 8.141, -2.462], [3.038, 6.251, -1.775], [0.0, 6.251, -1.775], [-3.038, 6.251, -1.775], [3.038, 4.341, -1.445], [0.0, 4.341, -1.445], [-3.038, 4.341, -1.445], [-1.519, 3.348, -1.156], [0.0, 9.476, -1.156], [1.519, 3.348, -1.156], [-1.519, 6.604, -0.616], [0.0, 0.476, -0.616], [1.519, 6.604, -0.616], [-1.519, 2.88, 0.616], [0.0, 9.008, 0.616], [1.519, 2.88, 0.616], [-1.519, 6.136, 1.156], [0.0, 0.008, 1.156], [1.519, 6.136, 1.156], [3.038, 5.143, 1.445], [0.0, 5.143, 1.445], [-3.038, 5.143, 1.445], [-1.519, 9.361, 1.775], [0.0, 3.233, 1.775], [1.519, 9.361, 1.775], [-1.519, 7.471, 2.462], [0.0, 1.343, 2.462], [1.519, 7.471, 2.462], [-1.519, 3.399, 3.178], [0.0, 9.527, 3.178], [1.519, 3.399, 3.178], [3.038, 7.636, 3.866], [0.0, 7.636, 3.866], [-3.038, 7.636, 3.866], [3.038, 5.727, 4.196], [0.0, 5.727, 4.196], [-3.038, 5.727, 4.196], [-1.519, 4.734, 4.484], [0.0, 10.861, 4.484], [1.519, 4.734, 4.484], [-1.514, 7.978, 5.033], [0.002, 1.856, 5.022], [1.512, 7.989, 5.046], [-1.529, 4.274, 6.264], [0.008, 10.406, 6.269], [1.532, 4.269, 6.244], [-1.51, 7.522, 6.806], [0.003, 1.387, 6.798], [1.518, 7.568, 6.841], [3.028, 6.535, 7.072], [-3.029, 6.522, 7.113], [0.009, 6.536, 7.182], [3.047, 4.623, 7.399], [0.005, 4.585, 7.38], [-3.043, 4.614, 7.438], [0.054, 2.746, 8.051], [-1.503, 8.863, 8.111], [1.486, 8.9, 8.177], [1.533, 4.785, 8.784], [-0.029, 10.954, 8.887], [-1.518, 4.775, 8.852], [1.509, 2.861, 9.402], [-0.023, 9.152, 9.663], [-1.604, 2.976, 9.7], [3.049, 7.212, 9.712], [-3.032, 7.108, 9.844], [0.058, 7.191, 10.018], [1.592, 6.162, 9.967], [-1.495, 6.166, 10.048], [-0.011, 0.06, 10.208], [0.021, 3.203, 10.666], [-1.615, 9.212, 10.771], [1.462, 9.362, 10.942], [1.732, 5.736, 11.788], [-1.271, 5.786, 11.828], [3.56, 6.027, 12.392], [0.152, 7.418, 12.664], [1.291, 3.349, 12.503], [-2.402, 4.549, 13.28], [-0.651, 10.218, 13.609], [3.051, 7.794, 13.838], [-2.496, 7.385, 14.446], [0.345, 5.094, 14.729], [3.144, 5.44, 15.936], [-2.846, 4.243, 16.127], [-0.29, 2.823, 16.461], [1.442, 7.251, 17.389], [-1.424, 6.585, 17.088], [0.262, 0.438, 18.032], [2.532, 3.417, 17.826], [0.88, 9.679, 18.785], [-0.758, 4.244, 18.928], [1.926, 5.807, 19.821], [-0.911, 7.313, 20.222], [0.687, 1.836, 20.519], [2.377, 8.29, 21.331], [0.163, 11.236, 21.08], [-1.492, 4.943, 21.942], [1.289, 4.165, 21.929], [-0.589, 8.896, 22.586]]}}], "notes_on_the_results": {"notes": ["at electron barriers under 0.31 eV the Fermi level is inside r²SCAN's own conduction band, whose electrons may hold the barrier up", "a negative interface energy may mean that the two crystals gain by reacting, or may come from where a free chemical potential was put in its range. The barrier is that of the arrangements found, and another search could give a different one", "the search could add or remove atoms at the chemical potentials given, as if from a reservoir, and the interface energy includes what that gained; had the two crystals been their only source, with pure elements left over, the same cells would give 0.99 J/m², or less if those elements reacted in turn", "the valence edge is the highest level on the k-mesh, without spin–orbit coupling, so the gap and the hole barrier may be a little over this method's converged values"]}, "run_times": ["structure search with the learned potential PET-MAD (158 atoms): 1,033 s on 16 vCPUs (AMD EPYC).", "r²SCAN relaxation (158 atoms): 136 s on 16 vCPUs (AMD EPYC).", "r²SCAN single point (158 atoms): 491 s on 16 vCPUs (AMD EPYC)."]}